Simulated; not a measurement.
{"film": "amorphous In–Zn oxide (In:Zn = 1:3)", "defect": "an oxygen vacancy", "method": "Plane-wave PAW DFT in VASP 6.6.1, with the potentials In_d, Ga_d_GW, Zn, O and H, at 450 eV, in a periodic amorphous cell of about 72 metal atoms, made self-consistent at the one k-point (¼, ¼, ¼). Each run begins with a rough one in PBEsol, which in a charged cell gives a BRMIX warning, as it starts from neutral atoms. Every run is a single point at a structure that r²SCAN relaxed in our DFT code, in a cell that a learned potential had quenched. A defect's structure is a minimum from a search about one site. It needn't be the lowest there, nor its charge the stable one. The cell has one defect for about 100 O, and a uniform background cancels any charge. Its O are matched to the perfect film's by the least movement, which also names any vacant site, and a distance from the defect is from the nearest of that site and its H. The O K edge is the absorption of X-rays by one O's 1s electron, in the dipole approximation, as the mean of three polarisations. The cell is made self-consistent, without spin, with a whole 1s electron or half of one taken from that O and from the cell, in the meta-GGA r²SCAN or LAK. With that density held, the empty levels are found at four special k-points. A line's energy is its level, plus the cost in total energy of the whole hole in the same functional, plus one constant for each method, which puts crystalline ZnO's highest peak at 537.6 eV, the median of seven published spectra, which span 1.1 eV. Lines are Gaussians, 1 eV wide at half height, and there are no vibrations or excitations of a second electron. Everything is for 528 to 548 eV. The edge is where the cross-section first reaches 0.25 Mb, the mean energy is weighted by it, and a peak is a maximum that stands out by 3% of the highest. An initial-state shift is the depth of r²SCAN's 1s level with no hole, less the mean in the perfect cell. For that, the levels of the half of the atoms that lie furthest from the defect are aligned with the perfect cell's. The O is the hydroxyl's, or at a vacancy the one within 4 Å whose level the vacancy changes most, up or down. It's compared with the O at the same site of the perfect film. A film's spectrum would be the mean over all its O. In, Ga and Zn count as bonded to O within 2.65, 2.35 and 2.5 Å, and to H within 2.45, 2.2 and 2.25, and H to O within 1.3.", "film's_making": "The film is modelled by 7 cubic, periodic and stoichiometric cells of 153 atoms, with no surface and no hydrogen of their own. A learned potential cooled each from a melt, at 30 K/ps from 1,900 to 700 K, at no pressure. Most compositions were cooled more slowly, but those like this one then tend to crystallise. 3 more of this film's cells were dropped for beginning to crystallise. r²SCAN relaxed the cells to zero pressure, though a cube keeps a shear stress of about 1 GPa, and aged them: it put a vacancy (neutral, and +2) or a proton at each O, or a hydride beside each metal atom, relaxed, undid that and relaxed again, and kept any form that was over 0.04 eV lower with no O–O or metal–metal bond. A wider search can still find lower ones. A sputtered or ALD film isn't made so, and its structure may differ.", "known_errors": "At three sites in r²SCAN with a whole hole, a 3×3×3 mesh in place of the four k-points changed the cross-section by 1% on average, and moved the edge and peaks by at most 0.1 eV, though a faint peak can come or go. No larger cell was tried, and no second code has repeated a spectrum.", "lab_check": "Six measured peaks of crystalline β-Ga₂O₃, In₂O₃ and Mg(OH)₂ were compared with our nearest ones. On the scale that we had fixed beforehand, from the highest peaks of ZnO and MgO, r²SCAN's with a whole hole were 1.0 eV off on average, or 30% of the peaks' spacing, which misses our bar of 15%. That matched different peaks of MgO, so after seeing the spectra we set the scale here on ZnO alone. On it the miss is 0.5 eV (15%) with a whole hole in either functional, which is no fresh test. Half a hole does as well on the oxides, but gives no separate first peak in the hydroxide. The heights weren't checked, and we found no measured spectrum of a film like these or of a defect.", "series": "O K edges: oxygen vacancies in amorphous In–Zn oxide (In:Zn = 1:3)", "cell": {"name": "cell 3, site 134", "atoms_with_no_defect": "In18 Zn54 O81", "side_Å": 12.39, "film's_density_g/cm³": 6.03}, "charge": "0", "metals_about_the_vacant_site_in_the_perfect_film": "InZn3", "atoms_within_4_Å_of_the_defect_or_described_below,_by_their_numbers_in_this_cell,_xyz_in_Å": "the vacant site: 0.00 0.00 0.00; Zn 48: 0.40 1.18 -1.01; Zn 50: 1.61 -0.52 0.64; In 12: -1.11 0.22 1.47; O 104: 1.12 -0.20 -2.29; O 82: 1.42 2.29 0.35; O 143: -0.90 -2.13 1.47; O 151: 1.62 -2.21 -0.45; O 80: -2.56 1.31 0.26; Zn 51: 0.67 -2.20 -2.15; O 147: 1.81 -0.32 2.62; Zn 42: 1.73 1.68 2.17; O 105: -0.14 1.62 2.85; O 136: 3.34 0.19 -0.28; Zn 57: 0.69 -3.15 1.07; Zn 45: -2.13 -2.65 -0.03; O 115: -1.06 -2.86 -1.73; O 97: 0.06 2.94 -1.92; Zn 41: 3.11 -0.30 -2.18; Zn 68: -2.37 2.89 -0.85; Zn 61: -3.68 0.16 -1.29; Zn 20: 3.14 2.31 -0.50; O 120: -2.63 -0.17 2.91; O 98: -3.67 -1.50 -0.10", "about_this_form": ["In r²SCAN this form's highest filled level lies over the conduction edge or within 0.3 eV of it, so in a larger cell the band may take its electrons.", "The perfect film here is a lower form of the cell, to which the search for this defect led."], "O": "atom 151", "is": "the most changed O within 4 Å", "neighbours_(and_how_many_O_each_metal_has)": "Zn at 1.95 Å (4 O), Zn at 2.01 Å (4 O), Zn at 2.01 Å (3 O), In at 2.08 Å (5 O)", "from_the_defect_Å": 2.77, "in_the_perfect_film": "Zn at 1.94 Å (4 O), Zn at 2.01 Å (4 O), Zn at 2.03 Å (4 O), In at 2.06 Å (5 O)", "moved_from_there_Å": 0.06, "initial-state_shift_in_r²SCAN_eV": 0.13, "of_which_the_change_from_the_perfect_film_eV": 0.27, "absorption_in_the_perfect_film": {"cross-section_in_Mb_at_every_0.5_eV_from_528_eV": {"r²SCAN, whole hole": "0.00 0.00 0.00 0.00 0.01 0.04 0.10 0.19 0.33 0.47 0.62 0.74 0.75 0.76 0.74 0.72 0.73 0.73 0.76 0.77 0.81 0.90 0.92 0.76 0.57 0.45 0.40 0.38 0.37 0.42 0.48 0.47 0.40 0.35 0.34 0.36 0.37 0.41 0.47 0.48 0.45", "r²SCAN, half a hole": "0.00 0.00 0.00 0.01 0.03 0.08 0.15 0.26 0.37 0.50 0.64 0.69 0.72 0.78 0.80 0.75 0.77 0.86 0.88 0.84 0.88 1.07 1.16 0.98 0.73 0.59 0.52 0.47 0.50 0.58 0.60 0.52 0.45 0.42 0.42 0.41 0.44 0.51 0.53 0.51 0.52", "LAK, whole hole": "0.00 0.00 0.00 0.00 0.01 0.05 0.11 0.21 0.34 0.48 0.64 0.73 0.74 0.72 0.68 0.68 0.70 0.70 0.73 0.74 0.77 0.86 0.89 0.74 0.54 0.43 0.39 0.37 0.36 0.41 0.47 0.45 0.38 0.34 0.33 0.35 0.36 0.41 0.47 0.47 0.44"}, "peaks_in_eV_(and_Mb)": {"r²SCAN, whole hole": "534.4 (0.76), 538.8 (0.93), 543.2 (0.49), 547.2 (0.48)", "r²SCAN, half a hole": "534.8 (0.80), 536.8 (0.89), 538.9 (1.17), 542.8 (0.60)", "LAK, whole hole": "533.7 (0.74), 538.8 (0.90), 543.1 (0.48), 547.2 (0.48)"}, "edge_eV": {"r²SCAN, whole hole": 531.72, "r²SCAN, half a hole": 531.47, "LAK, whole hole": 531.68}, "mean_energy_eV": {"r²SCAN, whole hole": 538.87, "r²SCAN, half a hole": 539.04, "LAK, whole hole": 538.85}}, "absorption_with_the_defect": {"cross-section_in_Mb_at_every_0.5_eV_from_528_eV": {"r²SCAN, whole hole": "0.00 0.00 0.00 0.00 0.01 0.04 0.12 0.22 0.34 0.47 0.66 0.85 0.84 0.73 0.64 0.64 0.66 0.69 0.76 0.77 0.81 0.91 0.88 0.71 0.54 0.44 0.40 0.41 0.40 0.40 0.43 0.44 0.43 0.40 0.38 0.39 0.39 0.42 0.49 0.50 0.45", "r²SCAN, half a hole": "0.00 0.00 0.00 0.01 0.04 0.10 0.18 0.29 0.38 0.51 0.73 0.85 0.81 0.73 0.74 0.73 0.71 0.80 0.87 0.87 0.96 1.07 1.04 0.87 0.67 0.56 0.54 0.52 0.50 0.51 0.52 0.52 0.48 0.45 0.44 0.43 0.45 0.54 0.58 0.53 0.51", "LAK, whole hole": "0.00 0.00 0.00 0.00 0.01 0.06 0.13 0.23 0.34 0.46 0.67 0.85 0.82 0.70 0.61 0.61 0.64 0.68 0.73 0.74 0.79 0.88 0.83 0.67 0.51 0.42 0.39 0.40 0.38 0.39 0.41 0.42 0.41 0.38 0.38 0.39 0.39 0.42 0.50 0.49 0.44"}, "peaks_in_eV_(and_Mb)": {"r²SCAN, whole hole": "533.7 (0.87), 538.7 (0.92), 543.5 (0.44), 547.2 (0.51)", "r²SCAN, half a hole": "533.6 (0.85), 538.6 (1.08), 546.9 (0.58)", "LAK, whole hole": "533.6 (0.86), 538.6 (0.89), 543.5 (0.42), 547.2 (0.51)"}, "edge_eV": {"r²SCAN, whole hole": 531.65, "r²SCAN, half a hole": 531.31, "LAK, whole hole": 531.61}, "mean_energy_eV": {"r²SCAN, whole hole": 538.9, "r²SCAN, half a hole": 538.98, "LAK, whole hole": 538.88}}, "change_from_the_perfect_film_eV": {"edge": {"r²SCAN, whole hole": -0.08, "r²SCAN, half a hole": -0.16, "LAK, whole hole": -0.07}, "mean energy": {"r²SCAN, whole hole": 0.02, "r²SCAN, half a hole": -0.06, "LAK, whole hole": 0.03}}, "run_times": ["r²SCAN ground state, with core levels and field gradients, in VASP, 2 runs (152 to 153 atoms): 367 to 665 s each on 16 vCPUs (AMD EPYC, Intel Xeon).", "r²SCAN single point with a core hole, and its absorption at that density, in VASP, 2 runs (152 to 153 atoms): 1,185 to 1,377 s each on 16 vCPUs (AMD EPYC, Intel Xeon).", "r²SCAN single point with half a core hole, and its absorption at that density, in VASP, 2 runs (152 to 153 atoms): 1,615 to 1,829 s each on 16 vCPUs (AMD EPYC).", "LAK single point with a core hole, and its absorption at that density, in VASP, 2 runs (152 to 153 atoms): 1,196 to 1,466 s each on 16 vCPUs (AMD EPYC, Intel Xeon).", "LAK ground state, with core levels and field gradients, in VASP, 2 runs (152 to 153 atoms): 457 to 661 s each on 16 vCPUs (AMD EPYC, Intel Xeon)."]}